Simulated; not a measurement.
{"formula": "Nb3Ir", "space_group": "Pm-3n", "property": "core-level shift in X-ray photoemission", "of": {"line": "Ir 4f", "reference": "iridium, in space group 225"}, "method": {"name": "r²SCAN without spin–orbit coupling, with a core electron lifted to the Fermi level on one atom in a supercell of 32 atoms, and the valence electrons relaxed (ΔSCF). Our own script subtracts the reference crystal's result", "program": "VASP 6.6.1", "known_error": "In our tests on 43 lines of metals it missed the measured shifts by 0.3 eV on average, and Pd's and Pt's in intermetallics were about 0.6 too high."}, "notes": ["A positive shift is a higher binding energy than the reference's. The initial-state part is from the level's depth in the ground state, and the screening part is positive where the hole is screened less well than in the reference. Satellites, vibrations and surfaces are left out.", "The level's depth is from the crystal's own cell, and the screening part from two runs of the supercell with the same settings, with the hole and without. There the hole's atom is a species of its own, and the others may have softer PAW files.", "The reference was calculated at its measured structure."], "structure": {"cell": {"a": 5.149}, "sites": [["Nb", "6c", 0.25, 0, 0.5], ["Ir", "2a", 0, 0, 0]], "relaxed_in": "r²SCAN", "starting_structure": "a measured one from the Crystallography Open Database"}, "values": {"binding_energy_from_the_fermi_level_eV": 60.64, "binding_energy_shift_eV": -0.16, "initial_state_part_eV": -0.32, "screening_part_eV": 0.16, "counted_from": "the Fermi level", "reference_counted_from": "the Fermi level"}, "ground_state": {"method": "r²SCAN", "program": "our DFT code", "energy_above_hull_meV_per_atom": 0, "magnetic_order": "none"}, "run_times": {"this_property": ["VASP, r²SCAN ground state with its core levels, 2 runs: 13 s (1 atom, 24×24×24 k-mesh) and 94 s (8 atoms, 686 k-points) on 16 vCPUs.", "VASP, r²SCAN ΔSCF core-level binding energy from a ground state and a core-hole run, 2 runs (4×4×4 k-mesh): 4.0 min (27 atoms) and 9.8 min (32 atoms) on 16 vCPUs.", "Together these used 4.2 vCPU-hours.", "Its runs, timed or not, include those on its reference."]}}